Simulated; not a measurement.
{"formula": "Ni3Te2", "space_group": "P2_1/m", "property": "phonon spectrum", "method": {"name": "harmonic phonons by finite displacements in r²SCAN", "program": "The DFT code for the forces and phonopy 4.13 for the interpolation, with our own scripts for the force constants and sums", "known_error": "In our tests on crystals that r²SCAN makes metals without moments, the entropy at 298 K was typically 2% from the measured one and at worst 13% too low (13 crystals), the highest optical frequency at Γ, without any longitudinal shift, typically 4% and at worst 14% (14), and the zone's boundary wasn't tested."}, "notes": ["The force constants are from frozen waves at 12 distinct wavevectors, on a superlattice that is at least 12 Å across.", "The electrons are smeared by 0.15 eV, which weakens any anomaly that comes from the Fermi surface.", "The sums over the modes are given whether or not the crystal survives to each temperature, and leave out anharmonicity, thermal expansion and the electrons' part.", "The k-points can move a metal's low modes far: in our tests a denser mesh raised one by half in one metal, and made a large imaginary one real in another.", "An instability that the Fermi surface causes between the calculated wavevectors could be missed, as could a weak one to a uniform strain.", "The Debye temperature is that of a Debye spectrum with the same mean frequency, and can lie far from the usual one, which rests on the sound waves.", "The dispersion's lines are in the reciprocal axes of the conventional cell, and run from Γ up to the wave that doubles the primitive cell. A point with * is interpolated, which is least sure for the lowest branches, and can make a real mode imaginary.", "Wavevectors q are in the reciprocal axes of the conventional cell.", "The values leave out spin–orbit coupling.", "The remaining notes are on the crystal's structure and ground state.", "A real form can lie above another if it is made at high pressure or temperature. DFT can also misrank two forms, as r²SCAN puts rutile above anatase, and hcp Co above bcc."], "values": {"has_imaginary_modes": false, "highest_frequency_cm-1": 243, "optical_frequencies_at_gamma_cm-1": [77, 82, 84, 85, 92, 93, 108, 111, 124, 136, 137, 140, 142, 150, 156, 177, 179, 180, 180, 186, 188, 197, 214, 220, 222, 234, 238], "frequencies_at_zone_boundary_cm-1": {"q = (0, 0, 1/2)": [35, 42, 48, 53, 69, 92, 95, 96, 101, 109, 117, 121, 129, 131, 133, 146, 148, 155, 169, 177, 180, 181, 187, 188, 205, 217, 219, 220, 234, 240], "q = (1/2, 0, 0)": [42, 43, 67, 68, 68, 76, 79, 84, 86, 106, 109, 122, 131, 134, 139, 139, 150, 157, 164, 178, 178, 180, 186, 191, 196, 211, 221, 224, 238, 239], "q = (1/2, 0, 1/2)": [48, 50, 55, 58, 67, 76, 77, 92, 103, 110, 121, 123, 126, 130, 133, 142, 148, 153, 165, 168, 177, 181, 185, 193, 205, 208, 218, 224, 236, 242], "q = (0, 1/2, 1/2)": [69, 69, 85, 85, 90, 90, 96, 96, 107, 107, 123, 123, 127, 127, 131, 131, 148, 148, 163, 163, 170, 170, 195, 195, 211, 211, 231, 231, 238, 238], "q = (1/2, 1/2, 0)": [72, 72, 79, 79, 91, 91, 100, 100, 108, 108, 115, 115, 135, 135, 139, 139, 160, 160, 163, 163, 175, 175, 188, 188, 211, 211, 227, 227, 241, 241], "q = (0, 1/2, 0)": [75, 75, 79, 79, 95, 95, 97, 97, 107, 107, 121, 121, 127, 127, 138, 138, 150, 150, 164, 164, 174, 174, 186, 186, 209, 209, 228, 228, 243, 243], "q = (1/2, 1/2, 1/2)": [76, 76, 90, 90, 95, 95, 97, 97, 102, 102, 118, 118, 128, 128, 137, 137, 159, 159, 161, 161, 173, 173, 196, 196, 211, 211, 231, 231, 237, 237]}, "dispersion_cm-1": {"(ζ, 0, 0)": {"ζ = 0": [0, 0, 0, 77, 82, 84, 85, 92, 93, 108, 111, 124, 136, 137, 140, 142, 150, 156, 177, 179, 180, 180, 186, 188, 197, 214, 220, 222, 234, 238], "ζ = 1/4*": [26, 27, 50, 74, 75, 79, 82, 88, 88, 104, 113, 122, 133, 137, 137, 145, 148, 157, 169, 178, 178, 180, 184, 191, 196, 212, 222, 222, 236, 239], "ζ = 1/2": [42, 43, 67, 68, 68, 76, 79, 84, 86, 106, 109, 122, 131, 134, 139, 139, 150, 157, 164, 178, 178, 180, 186, 191, 196, 211, 221, 224, 238, 239]}, "(0, ζ, 0)": {"ζ = 0": [0, 0, 0, 77, 82, 84, 85, 92, 93, 108, 111, 124, 136, 137, 140, 142, 150, 156, 177, 179, 180, 180, 186, 188, 197, 214, 220, 222, 234, 238], "ζ = 1/4": [40, 46, 78, 81, 84, 90, 91, 102, 105, 107, 113, 121, 126, 130, 138, 139, 146, 150, 168, 173, 173, 175, 187, 196, 201, 215, 226, 230, 236, 239], "ζ = 1/2": [75, 75, 79, 79, 95, 95, 97, 97, 107, 107, 121, 121, 127, 127, 138, 138, 150, 150, 164, 164, 174, 174, 186, 186, 209, 209, 228, 228, 243, 243]}, "(0, 0, ζ)": {"ζ = 0": [0, 0, 0, 77, 82, 84, 85, 92, 93, 108, 111, 124, 136, 137, 140, 142, 150, 156, 177, 179, 180, 180, 186, 188, 197, 214, 220, 222, 234, 238], "ζ = 1/4*": [19, 24, 42, 63, 70, 92, 92, 93, 97, 109, 113, 123, 133, 134, 137, 145, 151, 154, 173, 173, 182, 182, 186, 188, 201, 215, 220, 221, 234, 239], "ζ = 1/2": [35, 42, 48, 53, 69, 92, 95, 96, 101, 109, 117, 121, 129, 131, 133, 146, 148, 155, 169, 177, 180, 181, 187, 188, 205, 217, 219, 220, 234, 240]}}, "density_of_states": {"bin_width_cm-1": 20, "percent_of_modes": [0, 1, 4, 8, 13, 12, 13, 10, 11, 9, 7, 10, 2]}, "mean_frequency_cm-1": 144, "mean_frequency_by_element_cm-1": {"Ni": 156, "Te": 126}, "debye_temperature_of_the_mean_frequency_K": 276, "widest_gap_cm-1": 0, "zero_point_energy_meV_per_atom": 26.7, "vibrational_free_energy_meV_per_atom": {"50 K": 26, "100 K": 22, "200 K": 0, "298 K": -33, "600 K": -178, "1000 K": -429}, "vibrational_entropy_J_per_K_mol_atoms": {"50 K": 4.2, "100 K": 13.3, "200 K": 27.5, "298 K": 36.8, "600 K": 53.8, "1000 K": 66.4}, "isochoric_heat_capacity_J_per_K_mol_atoms": {"50 K": 8.6, "100 K": 17.5, "200 K": 22.6, "298 K": 23.8, "600 K": 24.7, "1000 K": 24.8}, "isochoric_specific_heat_at_298_K_J_per_g_K": 0.276, "mean_on_site_force_constant_N_per_m": {"Ni": 94, "Te": 139}, "rms_displacement_along_one_axis_at_298_K_Å": {"Ni": 0.098, "Te": 0.085}, "rms_displacement_along_one_axis_at_0_K_Å": {"Ni": 0.047, "Te": 0.036}, "rms_displacement_by_axis_at_298_K_Å": {"Ni": {"a": 0.097, "b": 0.099, "c": 0.099}, "Te": {"a": 0.085, "b": 0.084, "c": 0.085}}}, "structure": {"cell": {"a": 6.075, "b": 3.787, "c": 7.534, "beta": 91.09}, "sites": [["Ni", "2e", 0.0096, 0.25, 0.3723], ["Ni", "2e", 0.2891, 0.25, 0.6338], ["Ni", "2e", 0.9915, 0.25, 0.8743], ["Te", "2e", 0.714, 0.25, 0.6169], ["Te", "2e", 0.7265, 0.25, 0.1221]], "relaxed_in": "r²SCAN", "starting_structure": "a measured one from the Crystallography Open Database"}, "ground_state": {"method": "r²SCAN", "program": "dft", "energy_above_hull_meV_per_atom": 13, "magnetic_order": "none"}, "notes_on_the_results": {"notes": ["The zone's boundary is listed only where a wave doubles the cell. The softest mode there has 59% of its kinetic energy on Te and 41% on Ni, and moves the atoms mostly along b.", "The spectrum has no gap wider than 6 cm⁻¹.", "The remaining notes are on the crystal's structure and ground state.", "The crystal lies 13 meV per atom above another structure of this formula, one built by analogy with a form of Ni₃Se₂, in space group R32."]}, "run_times": {"this_property": ["r²SCAN single point, 115 runs: from 19 s (10 atoms, 512 k-points) to 8.2 min (40 atoms, 128 k-points) on 16 vCPUs, summing to 3.7 h.", "phonopy, phonon spectrum and thermal properties from given force constants (10 atoms): 2 s on 4 vCPUs (AMD EPYC).", "phonopy, phonon density of states from given force constants (10 atoms): 2 s on 4 vCPUs (AMD EPYC).", "phonopy, phonon dispersion from given force constants (10 atoms): 2 s on 4 vCPUs (AMD EPYC).", "Together these used 59 vCPU-hours."]}}